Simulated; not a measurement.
{"formula": "Cu2CdGeTe2S2", "space_group": "Fmm2", "property": "dielectric response", "method": {"name": "r²SCAN perturbation theory, at 0 K", "program": "dft", "known_error": "In our tests against measurements, in r²SCAN, electronic permittivities were typically 5% off (81 crystals)."}, "notes": ["The values leave out spin–orbit coupling.", "The remaining notes are on the crystal's structure and ground state.", "r²SCAN puts Cu's and Ag's filled d levels too high, so such a compound's gap is typically 0.6 to 1.1 eV too narrow, and can close."], "caution": "Some of these results are doubtful; see the notes after them.", "structure": {"cell": {"a": 8.24, "b": 8.286, "c": 11.227}, "sites": [["Cu", "8b", 0.25, 0.25, 0], ["Cd", "4a", 0, 0, 0.2054], ["Ge", "4a", 0, 0, 0.716], ["Te", "8c", 0, 0.2394, 0.8628], ["S", "8d", 0.2224, 0, 0.5915]], "relaxed_in": "r²SCAN", "starting_structure": "a calculated one from the Open Quantum Materials Database"}, "values": {"static_permittivity": null, "electronic_permittivity": null, "ionic_permittivity": null, "refractive_index": null, "principal_refractive_indices": null, "birefringence": null, "reflectance_below_the_gap": null, "electronic_polarisability_Å3_per_formula_unit": null, "static_permittivity_tensor": null, "electronic_permittivity_tensor": null, "born_charges_e": null, "infrared_active_frequencies_cm-1": null, "permittivity_that_each_adds": null, "other_optical_frequencies_cm-1": null, "highest_polar_longitudinal_frequency_cm-1": null}, "ground_state": {"method": "r²SCAN", "program": "dft", "energy_above_hull_meV_per_atom": 64, "magnetic_order": "none"}, "notes_on_the_results": {"notes": ["The k-mesh may be coarse for the vibrations. It wasn't refined further, since a small error in their forces would change the static permittivity by under 4%.", "The numbers that follow are only as calculated, and are too unsure to count as results. In r²SCAN the least direct gap is only 0.23 eV, under our limit of 0.3 eV, below which the response to a field may not be converged.", "Electronic permittivity ε∞, with the ions held: 11.04 along a, 11.58 along b and 11.94 along c, with a mean of 11.52. Well below the gap and above the vibrations, the mean gives a refractive index of 3.394, and the birefringence is 0.132. The least direct gap is only 0.23 eV in r²SCAN, whose gaps are usually too narrow, so the electronic permittivity and the figures that grow with it may be too large. In our tests r²SCAN's ε∞ was 7% above measurement in GaAs, but 29% in Cu₂O, whose band edge has d states.", "Born charges in e, as means over directions: Cu +0.89, Cd +2.45 (principal values +2.03, +2.56 and +2.76), Ge +2.68 (principal values +2.33, +2.70 and +3.01), Te −1.28 (principal values −1.87, −1.41 and −0.55), S −2.18 (principal values −3.18, −1.79 and −1.58). For a shift and a field along c they are +0.80, +2.03, +3.01, −1.48 and −1.83.", "Static permittivity, with the ions free and the cell held: 15.1 along a, 14.7 along b and 14.0 along c, with a mean of 14.6. Of the 3.08 that the ions add to the mean permittivity, 0.54 comes from the vibration at 229 cm⁻¹ (kinetic energy 84% S), 0.37 from that at 307 cm⁻¹ (74% S and 26% Ge) and 0.33 from that at 238 cm⁻¹ (74% S and 20% Cu). The lowest vibration that adds 0.1 or more is at 46 cm⁻¹ (41% Cu, 26% Cd and 23% Te), and adds 0.24. The polar vibrations' mean frequency, weighted by what each adds and taken over inverse squares, is 120 cm⁻¹. That leaves out those under 46 cm⁻¹, which together add only 0.04.", "Optical vibrations at Γ, without the longitudinal shift, run from 46 to 312 cm⁻¹, and number 21. The lowest optical vibration's kinetic energy is 51% Cd, 20% Te and 16% Cu, and the highest one's 75% S and 24% Ge. With the field that a long polar wave brings, the highest frequency in any direction is 325 cm⁻¹."]}, "run_times": {"this_property": ["r²SCAN DFPT Γ-point phonons, permittivity and Born charges with their ground state (8 atoms, 200 k-points, further k-points of its own for the field's response): 1.7 min on 16 vCPUs (AMD EPYC)."]}}